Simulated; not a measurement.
{"formula": "La2SnS5", "space_group": "Pbam", "property": "refractive index and optical absorption", "method": {"name": "r²SCAN by independent particles, moved to HSE06's gap, without excitons, local fields, phonons or spin–orbit coupling", "program": "dft", "known_error": "In our tests on 54 crystals with direct gaps over 1.2 eV, it missed the refractive index measured below the gap by 3% on average, while Abbe numbers were about a quarter too high, and absorption near the edge was often only half the measured."}, "notes": ["The remaining notes are on the crystal's structure and ground state.", "The ground state's two gaps alone don't show whether spin–orbit coupling has inverted the bands."], "caution": "Some of these results are doubtful; see the notes after them.", "values": {"refractive_index_at_long_wavelengths": 3.0, "electronic_permittivity": 8.99, "refractive_index_at_589_nm": 3.03, "refractive_index_at_589_nm_by_polarisation": {"along a": 3.09, "along b": 3.02, "along c": 3.01}, "birefringence_at_long_wavelengths": 0.135, "birefringence_at_589_nm": 0.08, "abbe_number": null, "onset_of_direct_absorption_at_1_per_μm_eV": 0.77, "onset_above_band_gap_eV": 0.18, "onset_of_direct_absorption_at_10_per_μm_eV": 2.37, "direct_absorption_at_589_nm_per_μm": 7.5, "efficiency_of_an_ideal_solar_cell_0.5_μm_thick_by_direct_absorption_percent": 16.0}, "structure": {"cell": {"a": 7.979, "b": 11.352, "c": 4.024}, "sites": [["La", "4g", 0.0741, 0.3312, 0], ["Sn", "2b", 0, 0, 0.5], ["S", "2d", 0, 0.5, 0.5], ["S", "4g", 0.1866, 0.0697, 0], ["S", "4h", 0.1432, 0.7987, 0.5]], "relaxed_in": "r²SCAN", "starting_structure": "a calculated one from the Materials Project"}, "ground_state": {"method": "r²SCAN", "program": "dft", "energy_above_hull_meV_per_atom": 0, "magnetic_order": "none"}, "notes_on_the_results": {"notes": ["Every transition is moved up by 0.42 eV, which makes the least direct gap 0.73 eV, as in HSE06. The band gap in HSE06 is 0.59 eV, and without phonons nothing is absorbed between the two.", "The transition across r²SCAN's least direct gap, at Γ, is weak: its Kane energy 2|p|²/m is 0.73 eV, as a mean over polarisations (2.2 along a, 0.00 along b and 0.00 along c). The first transition at that point whose mean Kane energy is 1 eV or more lies 2.83 eV higher.", "Some polarisation reaches 1 per μm at 0.73 eV, and at 1.18 eV all of them do, a spread of 0.45 eV. By axis, it is first reached at 0.73 eV along a, 1.01 eV along b and 1.18 eV along c.", "Up to 8 eV, the mean ε₂, smoothed, has a peak of 11 at 5.8 eV.", "Light of 589 nm lies above the direct gap, so the index there is the real part of a complex one, which we haven't tested and which can change fast with the wavelength. The mean index rises by 0.0727 from 656 to 486 nm, for an Abbe number of 28.0, which doesn't count, since the crystal absorbs at or near those wavelengths.", "Sunlight (AM1.5G) offers 62.6 mA/cm² above the band gap of 0.59 eV, of which a film 500 nm thick on a mirror, with no reflection at its front, absorbs 54.1. With only the radiative loss of a perfect absorber with that gap, a film's efficiency would be 16.0%. That is as uncertain as the absorption near the edge.", "The shift exceeds the gap that it corrects, so the strength of the absorption near the edge is uncertain. r²SCAN misplaces the f levels of La, so the transitions from or to them are unreliable.", "The onsets share the error of HSE06's gap. In our tests on 27 semiconductors to which it gave under 1 eV, HSE06 missed the measured gap by 0.2 eV on average.", "The remaining notes are on the crystal's structure and ground state.", "In r²SCAN, a gap as narrow as this crystal's is often half the real one, or less."]}, "run_times": {"this_property": ["HSE06 single point with band energies, 2 runs (16 atoms, 48 k-points): 2.1 min (bands at 4 k-points) and 3.7 min (bands at 1 k-point) on 32 vCPUs.", "r²SCAN single point with independent-particle optics, 2 runs (16 atoms, 108 k-points): 40 s (1 k-point for the optics, 69 empty bands) and 15 min (116 empty bands) on 4 vCPUs (AMD EPYC).", "Together these used 4.1 vCPU-hours."]}}